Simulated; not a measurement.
{"formula": "Mn2Te3Se", "space_group": "Pm", "property": "magnetic ground state among collinear orders", "method": {"name": "r²SCAN+rVV10", "program": "dft", "known_error": "On metals of V to Ni other than oxides and halides in our tests, it told rightly whether a magnet has a net moment or is an antiferromagnet in 82 of 96, made strong magnets' net moments 14% too large on average, and gave moments to 13 of 22 that have no magnetic order. Its competing phases and elements may have used one too. Put on one zero, their energies agreed within 0.13 meV per atom in nine of ten, but about one magnetic run in fifty ended in another state."}, "notes": ["The moments are spins alone, and a site's is that within a sphere whose radius is about 0.4 of its atom's shortest bond.", "A label such as Mn1 counts that element's sites, in the structure's order.", "The values with spin–orbit coupling rest on a further run, with no atom moved and the spins started along c. All the others leave it out.", "The polarisation is averaged over about 0.1 eV.", "Moments that are too large can reverse the polarisation's sign, as they do in iron.", "In our tests, without rVV10, r²SCAN made most magnetic metals' net moments too large, a few by over half. A weak moment can be several times too large, and even a large one may not be real.", "Without a U, r²SCAN+rVV10 can turn an insulating sulfide or selenide with moments into a metal, as r²SCAN did GaV₄S₈ in our tests, though most such metals had no gap in HSE06 either.", "r²SCAN's large moments on Mn made several metals' volumes over 5% too large in our tests."], "caution": "Some of these results are doubtful; see the notes after them.", "structure": {"cell": {"a": 5.896, "b": 3.817, "c": 6.643, "beta": 90.22}, "sites": [["Mn", "1a", 0, 0, 0], ["Mn", "1b", 0.0097, 0.5, 0.5256], ["Te", "1a", 0.2847, 0, 0.6792], ["Te", "1a", 0.7523, 0, 0.3467], ["Te", "1b", 0.2562, 0.5, 0.1822], ["Se", "1b", 0.7836, 0.5, 0.8429]], "relaxed_in": "r²SCAN+rVV10", "starting_structure": "a calculated one from the Open Quantum Materials Database"}, "values": {"magnetic_order": "ferromagnetic", "kind_of_order_is_decided_in_this_method": true, "net_moment_μB_per_formula_unit": 6.27, "magnetisation_T": 0.49, "site_moments_μB": {"Mn1": 3.59, "Mn2": 3.51, "Te1": -0.21, "Te2": -0.21, "Te3": -0.24, "Se": -0.14}, "spin_polarisation_at_fermi_level_percent": 65, "with_spin_orbit": {"sizes_of_spin_moments_μB": {"Mn": 3.56, "Te": 0.22}, "net_spin_moment_μB_per_formula_unit": 6.31}, "without_it_on_the_same_k_points": {"sizes_of_spin_moments_μB": {"Mn": 3.56, "Te": 0.23}, "net_spin_moment_μB_per_formula_unit": 6.26}, "list_of_orders": [{"order": "parallel spins", "energy_meV_per_magnetic_atom": 0}, {"order": "spins opposed in none of the Mn1–Mn2 pairs at 3.68 Å, none at 3.98 Å and half of the Mn1–Mn1 pairs at 5.92 Å", "energy_meV_per_magnetic_atom": 30}, {"order": "spins opposed in all of the Mn1–Mn2 pairs at 3.68 Å, none at 3.98 Å and none of the Mn1–Mn1 pairs at 5.92 Å", "energy_meV_per_magnetic_atom": 46}]}, "ground_state": {"method": "r²SCAN+rVV10", "program": "dft", "energy_above_hull_meV_per_atom": 42}, "notes_on_the_results": {"notes": ["By their coarse meshes of k-points, the list's energies can be several meV off.", "This is the lowest state found from 18 collinear starts. The list's distances and energies, per Mn, are from rougher runs with fewer k-points, on the structure relaxed from parallel spins. With the two compared states relaxed and with the full k-points, the best other state of short period (spins opposed in none of the Mn1–Mn2 pairs at 3.68 Å, none at 3.98 Å and all of Mn1–Mn1 at 5.92 Å) lies 55 meV per Mn higher. An order that turns over less often, as with two layers up and two down, or unevenly, as with one spin in four, lies closer to parallel spins, at +27 meV per Mn with the full k-points, but isn't counted as the best other state. At least one more order whose period is longer than the shortest in its direction lies closer too, and isn't counted either. The list leaves out further states, from +60 up."]}}